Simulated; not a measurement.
{"formula": "Ta3W(PO4)6", "space_group": "R3", "property": "lattice thermal conductivity", "of": {"temperature_K": 600}, "method": {"name": "the phonons' Boltzmann equation with three-phonon, four-phonon and isotope scattering but none by spins, and wave-like tunnelling between branches, on forces from r²SCAN+U", "program": "The DFT code, phono3py 4.13 and FourPhonon 1.3, with our own scripts for the force constants", "known_error": "In our tests near 300 K, some in PBEsol, crystals that were too anharmonic for this method or had imaginary modes came out at 0.3 to 4 times the measured value."}, "notes": ["The crystal is taken as perfectly ordered, and any mixing of its elements on one kind of site, as in a solid solution, would usually lower the conductivity, and greatly if their masses differ widely.", "The forces are those of the ferromagnetic state that was calculated, at 0 K. Heat that the spins carry is left out, and so is their scattering of phonons. That scattering would lower the lattice's part, above all where the spins are disordered. In our test at 300 K, MnF₂, MnO and MnTe, and NiO and Fe₂O₃ with a U, came out at 0.7 to 1.4 times their measured conductivities, but Cr₂O₃ at 3.4 times.", "An element's sites are numbered in the order in which the structure lists them.", "Wavevectors q are in the reciprocal axes of the conventional cell.", "The values leave out spin–orbit coupling.", "The remaining notes are on the crystal's structure and ground state.", "The gap in r²SCAN+U may be too narrow, but a U on Mo or W can also open a gap in a crystal that is really a metal.", "The magnetic orders were compared without spin–orbit coupling, which is strong on W, and can change which is lowest.", "r²SCAN+U can choose the wrong magnetic order, or give one to a crystal that really has none."], "caution": "Some of these results are doubtful; see the notes after them.", "structure": {"cell": {"a": 8.679, "c": 22.36}, "sites": [["Ta", "3a", 0, 0, 0], ["Ta", "3a", 0, 0, 0.2151], ["Ta", "3a", 0, 0, 0.4986], ["W", "3a", 0, 0, 0.7143], ["P", "9b", 0.0048, 0.7208, 0.1067], ["P", "9b", 0.0508, 0.3823, 0.2747], ["O", "9b", -0.004, 0.1867, 0.2622], ["O", "9b", 0.0213, 0.1949, 0.5513], ["O", "9b", 0.0509, 0.847, 0.0526], ["O", "9b", 0.0583, 0.8369, 0.7679], ["O", "9b", 0.1715, 0.444, 0.3277], ["O", "9b", 0.1494, 0.6604, 0.8299], ["O", "9b", 0.1762, 0.4576, 0.6185], ["O", "9b", 0.1611, 0.685, 0.1147]], "relaxed_in": "r²SCAN+U (U = 3 eV on W)", "starting_structure": "a guess, made by putting other elements into a known structure and scaling its cell"}, "values": {"conductivity_W_per_m_K": null}, "ground_state": {"method": "r²SCAN+U", "program": "dft", "energy_above_hull_meV_per_atom": 0, "magnetic_order": "ferromagnetic", "kind_of_order_is_decided_in_this_method": false}, "notes_on_the_results": {"notes": ["The conductivity isn't settled, since the calculation gives its phonons a mean width of 8.0% of their frequencies, which is too wide for the method, whose limit is 8%. That width may be the method's error, since the crystal has stiff bonds, with phonons up to 1273 cm⁻¹, and where such bonds swing, as in a molecular ion, this method can overstate four-phonon scattering. Without four-phonon scattering, whose calculated rates are unsure once they are so high, the mean width would be 4.0%. The fitted force constants give no imaginary phonon.", "The solution itself came to 1.03 W/(m K), as a mean over directions. That and the figures below may be far off, and count as no values. In our tests, crystals that were too anharmonic mostly came out at 0.4 to 0.9 times their measured conductivities, but CuI at 4 times. The force constants were fitted to the forces in 92 randomly displaced supercells, with Born charges found by perturbation theory with PBEsol+U, on the crystal as relaxed in that, with a U of 6.2 eV on W.", "By direction, the solution came to 1.09 W/(m K) in the plane of a and b, and 0.90 along c.", "The heat capacity is 2.48 MJ/(m³ K). In displacements as large as classical thermal motion's, the cubic forces are 18% of the harmonic ones. The strongest bonds set that figure, which says little of a loosely held atom. Over all the modes, most of which carry little heat, the phonons' widths are on average 8.0% of their frequencies, and would be 4.0% without four-phonon scattering. Four-phonon collisions make 41% of the scattering of those that carry the heat.", "Half of the heat is carried by phonons below 36 cm⁻¹, and nine tenths below 212, in a spectrum that reaches 1273 and whose widest gap runs from 657 to 932. Half is carried by free paths of over 10 nm, in modes that hold 0.22% of the heat capacity. Half is carried by phonons that are faster than 3.1 km/s, and half by those that live longer than 3.5 ps. These medians follow whichever modes still carry the heat, so more scattering can raise them.", "By frequency, in steps of 50 cm⁻¹ from zero, the shares of the heat are 62, 15, 9, 3, 3, 1, 2 and 2%, with 3% above 400. By branch, counted from the lowest at each wavevector, the first 6 carry 39, 23, 5, 1, 1 and 1%, and the other 96 together 29%.", "These are the 8 modes with the largest shares of the heat on this mesh of 225 wavevectors, each with its number of equivalent wavevectors, its frequency, speed and lifetime, and their joint share: branch 1 at q = (1/5, 0, 0), ×6, 29 cm⁻¹, 3.5 km/s, 7.9 ps, 14.1%; branch 1 at q = (0, 1/5, 1/3), ×6, 27 cm⁻¹, 3.1 km/s, 7.7 ps, 8.9%; branch 1 at q = (1/5, 0, 1/3), ×6, 31 cm⁻¹, 3.5 km/s, 4.7 ps, 6.8%; branch 2 at q = (1/5, 0, 0), ×6, 32 cm⁻¹, 3.4 km/s, 3.9 ps, 6.6%; branch 2 at q = (1/5, 0, 1/3), ×6, 38 cm⁻¹, 3.5 km/s, 3.5 ps, 5.1%; branch 2 at q = (0, 1/5, 1/3), ×6, 29 cm⁻¹, 2.7 km/s, 4.1 ps, 3.6%; branch 2 at q = (0, 0, 1/3), ×2, 18 cm⁻¹, 3.3 km/s, 9.3 ps, 2.5%; branch 1 at q = (1/5, 0, 2/3), ×6, 32 cm⁻¹, 2.4 km/s, 3.8 ps, 2.0%. The modes nearest Γ also stand for the longer waves that the mesh misses, so their shares, and those of the lowest frequencies, depend on the mesh. The four-phonon rates are sampled at random, so the lifetime and share of a mode that is scattered mostly that way can be far off.", "It would be 36% higher without four-phonon scattering, the same with one isotope of each element, and the same by relaxation times, which treat every collision as resisting the flow. Tunnelling between modes gives 68% of it, or 0.69 W/(m K), which is left out of the shares of the heat above. Our own correction for the longest sound waves, which phono3py's mesh samples poorly, gives 6% of the conductivity. In grains of 100 nm, whose walls scatter every phonon, it is 0.99 W/(m K), or 96% as much. That includes 0.69 W/(m K) of tunnelling, which was calculated again with the walls' scattering added to the modes' widths. Of the heat in those grains, tunnelling aside, half is carried below 38 cm⁻¹ and nine tenths below 236, and the lowest three branches carry 63%. With tunnelling, the conductivity within such a grain is 1.04 W/(m K) along a, 1.04 along b and 0.88 along c. Tunnelling isn't calculated again for the mean values without four-phonon scattering and with one isotope of each element, but is held at 0.69 W/(m K).", "By the fitted force constants, the lowest optical mode at Γ is 65 cm⁻¹, with 78% of its kinetic energy on O (20% on O3 and 16% on O6) and 13% on Ta; and the lowest mode of the waves that double the cell, at q = (1/2, 0, 1/2), is 44 cm⁻¹, with 49% of its kinetic energy on O (11% on O6), 21% on W, 17% on Ta (13% on Ta1) and 14% on P. A mode can be low because its atoms are heavy, so these shares needn't show which atom is held most loosely.", "At 600 K its phonons are strongly damped. Heat then also shifts their frequencies, which is left out, and can change the value by a third or more. The widths and the four-phonon share may be too high, and the conductivity too low, since the crystal has stiff bonds, with phonons up to 1273 cm⁻¹, and where such bonds swing, as in a molecular ion, this method can overstate four-phonon scattering.", "A separate calculation of its harmonic spectrum, by frozen waves, found no imaginary mode at its own wavevectors.", "The remaining notes are on the crystal's structure and ground state.", "The magnetic order is undecided, since the lowest states are too close to rank with confidence. The spins lie 8.7 Å or more apart and hardly couple, so they would be paramagnetic at all but the lowest temperatures."]}, "run_times": {"this_property": ["Drawing of randomly displaced supercells: 5 s on 4 vCPUs (AMD EPYC).", "r²SCAN+U single point, 96 runs (spin-polarised): from 19 s (102 atoms, 4 k-points) to 3.9 min (170 atoms, 4 k-points) on 16 vCPUs, summing to 2.4 h.", "PBEsol+U single point (34 atoms, 25 k-points, spin-polarised): 48 s on 4 vCPUs (Intel Xeon).", "PBEsol+U single point (34 atoms, 98 k-points, spin-polarised): 44 s on 16 vCPUs (Intel Xeon).", "PBEsol+U relaxation (34 atoms, 25 k-points, spin-polarised, 6 steps): 26 s on 16 vCPUs (Intel Xeon).", "PBEsol+U single point with band energies, 3 runs (34 atoms, 98 k-points, spin-polarised): from 38 s (bands at 44 k-points) to 88 s (bands at 34 k-points) on 16 vCPUs, summing to 3.2 min.", "PBEsol+U DFPT permittivity and Born charges with their ground state (34 atoms, 3×3×3 k-mesh, further k-points of its own for the field's response, spin-polarised): 83 s on 16 vCPUs (Intel Xeon).", "phono3py and FourPhonon, phonon Boltzmann transport with three-phonon scattering and randomly sampled four-phonon processes, after a fit of force constants to given forces (34 atoms, 225 three-phonon q-points): 19 min on 16 vCPUs (AMD EPYC).", "Together these used 45 vCPU-hours."]}}